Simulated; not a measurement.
{"material": "P4/mmm MnPt(110) on Pmn2₁ TaIrTe₄(001)", "family": "joints between two conductors", "design": {"substrate": "TaIrTe4", "film": "MnPt", "fit": 1}, "method": "One abrupt interface between two stoichiometric slabs in vacuum, at 0 K, with the film strained to the substrate. Indices are on the axes of each space group's standard setting. Each crystal was relaxed beforehand in r²SCAN+rVV10 in VASP. The learned potential PET-MAD ranked its faces and endings, and with D3 chose the arrangement, and but for magnetic metals and some other magnets set the film's thinning and inner displacements and each slab's far face, which DFT holds as they are. r²SCAN+rVV10 in our DFT code (PAW, 480 eV, dipole correction) relaxed up to 6 Å on each side of the interface, and the same atoms of each slab alone, for up to three pairs of endings. The values are those of the pair with the highest work of separation less the cost of its two cuts, which is the potential's less what the bare slabs gain in DFT.", "check_against_measurements": {"summary": "The works were compared with published values for 30 pairs. The 6 pairs of solid elements, whose values rest on estimated surface energies, were 0.27 J/m² off (root mean square), but the 24 of a metal on a carbide, nitride or boride, mostly measured as liquid drops and then raised by 28% (the median by which the solid metals' calculated surface energies exceed their liquids' measured surface tensions), were 1.3 J/m² too high on average, and their differences hardly beat predicting none (1.15 against 1.26 J/m²). The work functions of 41 faces, nearly all of elements, were 0.31 eV off, and 0.11 eV too low on average. Works between other compounds, and the distance, are unchecked. About a fifth of the library was added after this comparison: most of its magnets, ordered alloys and semimetals, every crystal of over 24 atoms, and those with Pr, Nd or a noble gas.", "properties": {"work of separation": {"bar": "missed, with an error in a change of 1.18 J/m², against a bar of 0.45 and 1.44 for predicting no change", "least_change_taken_as_resolved": "1.45 J/m²"}, "contact potential": {"bar": "missed, with an error in a change of 0.41 eV, against a bar of 0.30 and 0.82 for predicting no change", "least_change_taken_as_resolved": "0.45 eV"}}}, "warnings": ["r²SCAN often makes a magnetic metal's moments too large, as it may MnPt's.", "Nothing tests how far the two crystals would react in time, or whether this interface could be grown. Other faces, endings or oxygen contents can give very different values."], "caution": "Some of these results are doubtful; see the notes after them.", "substrate": {"formula": "TaIrTe4", "space_group": "Pmn2_1", "lattice_lengths_A": [3.817, 12.539, 13.399], "face": "(001)", "cells_in_the_ending": 1, "outer_planes_before_relaxing": "Te₂, Te₂ at 0.6 Å, Ta₂Ir₂ at 2.0 Å", "on_the_relaxed_bare_face": "each element's outermost atom lies at a depth of 0.0 Å for Te, 1.9 Å for Ta and 1.9 Å for Ir", "bare_work_function_eV": 4.56}, "film": {"formula": "MnPt", "space_group": "P4/mmm", "lattice_lengths_A": [2.826, 2.826, 3.649], "face": "(110)", "cells_in_the_ending": 1, "outer_planes_before_relaxing": "MnPt, MnPt at 2.0 Å", "on_the_relaxed_bare_face": "each element's outermost atom lies at a depth of 0.0 Å for Mn and 0.2 Å for Pt", "note": "The lattice lengths are the unstrained crystal's, and the bare levels the strained film's.", "bare_work_function_eV": 4.45}, "fit": "3 cells of MnPt(110) on 1 of TaIrTe₄(001), with [001] along [100], in 47.9 Å² and 60 atoms; the film is strained by +4.6% and +4.6% in the plane and −5.1% along its normal", "values": {"work_of_separation_J_per_m2": 1.24, "shortest_distance_across_A": 2.58, "contact_potential_eV": -0.11}, "standard_errors": {}, "definitions": {"work_of_separation_J_per_m2": "The energy to part the interface into two relaxed slabs, with the film still strained.", "shortest_distance_across_A": "The shortest distance between an atom of the substrate and one of the film.", "contact_potential_eV": "The film's work function less the substrate's, on the bare faces that join."}, "search": ["the learned potential PET-MAD, with D3's dispersion, relaxed 32 placings, and has a work of separation of 1.78 J/m² for this one", "TaIrTe₄ ends, before relaxing and in one cell of its face, in Te₂, Te₂ at 0.6 Å, Ta₂Ir₂ at 2.0 Å", "MnPt ends, before relaxing and in one cell of its face, in MnPt, MnPt at 2.0 Å", "MnPt's (110) is (100) on the fcc-like axes that are often used for it", "the potential has no spin, and was given V in place of Mn", "in the search, magnetic MnPt kept its bulk's structure throughout"], "other_endings": [], "bonding": "shortest distance across 2.58 Å (Mn–Te, the film's atom first); contacts within 1.17 times their covalent radii and 0.7 Å of both atoms' shortest: Mn–Te 6.3 per nm² at 2.58–3.01 Å, Pt–Te 8.4 per nm² at 2.81–2.88 Å", "magnetism": ["bulk MnPt is antiferromagnetic, with 4.0 µB on Mn, which came lowest from 6 collinear starts in VASP's r²SCAN before it was relaxed, by 72 meV for each magnetic atom; longer and non-collinear orders weren't tried, and the real crystal's may differ", "in our DFT code's spheres, which differ from VASP's, its magnetic atoms nearest the interface have 4.0 to 4.3 µB on Mn, against 4.3 µB on Mn at the bare face; inside the slab they have 4.1 µB on Mn", "MnPt's cells are counted as magnetic ones, and its slab's moments needn't cancel", "with spins started as in the bulk, the joined cell has −0.3 µB, and its parts 0.0"], "moments_of_the_structures_atoms_bohr_magnetons": [0.0, 0.0, 0.0, -0.0, -0.0, -0.0, -0.0, -0.0, 0.0, 0.0, -0.0, 0.0, 0.01, 0.0, 0.01, -0.01, -0.05, 0.01, -0.13, 0.04, 0.01, 0.02, -0.0, -0.02, 0.02, -4.29, 4.07, -0.07, 0.04, -4.07, 4.09, -0.05, 0.1, -4.01, 4.02, 0.04, 0.02, -4.29, 4.07, -0.07, 0.04, -4.06, 4.06, -0.06, 0.07, -3.99, 4.18, 0.02, 0.02, -4.29, 4.08, -0.07, 0.04, -4.07, 4.07, -0.04, 0.06, -4.02, 4.28, 0.01], "structure": {"cell_A": [[3.817, 0.0, 0.0], [0.0, 12.539, 0.0], [0.0, 0.0, 35.84]], "symbols": "Te Te Te Te Ta Ir Ir Ta Te Te Te Te Te Te Te Te Ta Ir Ir Ta Te Te Te Te Pt Mn Mn Pt Pt Mn Mn Pt Pt Mn Mn Pt Pt Mn Mn Pt Pt Mn Mn Pt Pt Mn Mn Pt Pt Mn Mn Pt Pt Mn Mn Pt Pt Mn Mn Pt", "substrate_atoms": 24, "positions_from_the_learned_potential_A": [[1.91, 2.23, 6.8], [1.91, 8.67, 6.82], [0.0, 5.41, 7.26], [0.0, 11.71, 7.38], [0.0, 2.85, 8.68], [3.82, 9.34, 8.64], [1.91, 0.41, 8.79], [1.91, 6.89, 8.79], [1.91, 10.57, 10.01], [1.91, 4.33, 10.19], [0.0, 1.04, 10.61], [0.0, 7.54, 10.66], [0.03, 10.26, 13.67], [0.04, 3.71, 13.45], [1.94, 7.26, 13.89], [1.95, 0.7, 14.2], [1.94, 9.67, 15.59], [1.95, 3.14, 15.29], [0.04, 12.05, 15.61], [0.03, 5.71, 15.22], [0.04, 2.0, 16.84], [0.03, 8.09, 17.03], [1.95, 11.49, 17.59], [1.94, 5.08, 17.04], [0.05, 4.98, 29.04], [1.96, 2.89, 29.04], [1.96, 4.98, 27.14], [0.05, 2.89, 27.14], [0.05, 4.98, 25.25], [1.96, 2.89, 25.25], [1.96, 4.98, 23.35], [0.05, 2.89, 23.35], [0.05, 4.98, 21.45], [1.96, 2.89, 21.45], [1.96, 4.98, 19.56], [0.05, 2.89, 19.56], [0.05, 0.8, 29.04], [1.96, 11.25, 29.04], [1.96, 0.8, 27.14], [0.05, 11.25, 27.14], [0.05, 0.8, 25.25], [1.96, 11.25, 25.25], [1.96, 0.8, 23.35], [0.05, 11.25, 23.35], [0.05, 0.8, 21.45], [1.96, 11.25, 21.45], [1.96, 0.8, 19.56], [0.05, 11.25, 19.56], [0.05, 9.16, 29.04], [1.96, 7.07, 29.04], [1.96, 9.16, 27.14], [0.05, 7.07, 27.14], [0.05, 9.16, 25.25], [1.96, 7.07, 25.25], [1.96, 9.16, 23.35], [0.05, 7.07, 23.35], [0.05, 9.16, 21.45], [1.96, 7.07, 21.45], [1.96, 9.16, 19.56], [0.05, 7.07, 19.56]], "relaxed_positions_A": [[1.91, 2.23, 6.8], [1.91, 8.67, 6.82], [0.0, 5.41, 7.26], [0.0, 11.71, 7.38], [0.0, 2.85, 8.68], [3.82, 9.34, 8.64], [1.91, 0.41, 8.79], [1.91, 6.89, 8.79], [1.91, 10.57, 10.01], [1.91, 4.33, 10.19], [0.0, 1.04, 10.61], [0.0, 7.54, 10.66], [0.02, 10.31, 13.66], [0.02, 3.71, 13.48], [1.92, 7.23, 13.98], [1.93, 0.74, 14.22], [1.93, 9.72, 15.56], [1.93, 3.16, 15.34], [0.02, 12.07, 15.63], [0.02, 5.64, 15.3], [0.02, 2.02, 16.87], [0.02, 8.08, 17.01], [1.93, 11.48, 17.6], [1.92, 5.06, 17.13], [0.04, 4.99, 29.13], [1.94, 2.9, 29.13], [1.94, 4.99, 27.23], [0.04, 2.9, 27.23], [0.04, 4.99, 25.33], [1.94, 2.9, 25.33], [1.94, 4.99, 23.42], [0.04, 2.92, 23.43], [0.04, 4.99, 21.5], [1.94, 2.89, 21.48], [1.94, 4.94, 19.71], [0.03, 2.85, 19.6], [0.04, 0.81, 29.13], [1.94, 11.26, 29.13], [1.94, 0.81, 27.23], [0.04, 11.26, 27.23], [0.04, 0.81, 25.33], [1.94, 11.26, 25.33], [1.94, 0.82, 23.43], [0.04, 11.26, 23.44], [0.03, 0.82, 21.54], [1.94, 11.26, 21.53], [1.94, 0.85, 19.63], [0.03, 11.25, 19.73], [0.04, 9.17, 29.13], [1.94, 7.08, 29.13], [1.94, 9.17, 27.23], [0.04, 7.08, 27.23], [0.04, 9.17, 25.33], [1.94, 7.08, 25.33], [1.94, 9.17, 23.42], [0.04, 7.07, 23.42], [0.04, 9.17, 21.53], [1.94, 7.1, 21.47], [1.94, 9.16, 19.52], [0.03, 7.1, 19.64]], "largest_force_eV_per_A": 0.054}, "notes_on_the_results": {"warnings": ["TaIrTe₄ has few states at its Fermi level, which its faces, strain or doping can therefore move, and it's calculated without spin–orbit coupling."]}, "run_times": ["structure search with the learned potential PET-MAD and D3 (60 atoms): 106 s on 16 vCPUs (AMD EPYC).", "r²SCAN+rVV10 relaxation of a slab in our DFT code, 3 runs (24 to 60 atoms): 52 to 367 s each on 16 vCPUs (AMD EPYC).", "r²SCAN+rVV10 single point of a slab in our DFT code, 2 runs (36 to 60 atoms): 57 to 338 s each on 60 vCPUs (AMD EPYC, Intel Xeon).", "r²SCAN+rVV10 single point of a slab in our DFT code (24 atoms): 70 s on 16 vCPUs (AMD EPYC)."]}